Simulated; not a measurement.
{"formula": "Rb3AuSn4", "space_group": "Pmmn", "property": "refractive index and optical absorption", "method": {"name": "r²SCAN by independent particles, moved to HSE06's gap, without excitons, local fields, phonons or spin–orbit coupling", "program": "dft", "known_error": "In our tests on 54 crystals with direct gaps over 1.2 eV, it missed the refractive index measured below the gap by 3% on average, while Abbe numbers were about a quarter too high, and absorption near the edge was often only half the measured."}, "notes": ["If p, d or f levels of Au form a band edge, spin–orbit coupling mixes them, which can brighten a weak or forbidden transition, though not one that parity forbids, and can shrink the spread between polarisations.", "The remaining notes are on the crystal's structure and ground state.", "In an intermetallic compound, boride, carbide or silicide of a transition metal, the gap in r²SCAN can be too wide as well as too narrow."], "caution": "Some of these results are doubtful; see the notes after them.", "values": {"refractive_index_at_long_wavelengths": 3.31, "electronic_permittivity": 10.9, "refractive_index_at_589_nm": 3.07, "refractive_index_at_589_nm_by_polarisation": {"along a": 3.01, "along b": 3.5, "along c": 2.91}, "birefringence_at_long_wavelengths": 1.119, "birefringence_at_589_nm": 0.584, "abbe_number": null, "onset_of_direct_absorption_at_1_per_μm_eV": 1.24, "onset_above_band_gap_eV": 0.27, "onset_of_direct_absorption_at_10_per_μm_eV": 1.35, "direct_absorption_at_589_nm_per_μm": 27, "efficiency_of_an_ideal_solar_cell_0.5_μm_thick_by_direct_absorption_percent": 23.6}, "structure": {"origin_choice": 2, "cell": {"a": 7.263, "b": 13.219, "c": 6.625}, "sites": [["Rb", "2a", 0.25, 0.25, 0.0577], ["Rb", "4e", 0.25, 0.0075, 0.669], ["Au", "2b", 0.25, 0.75, 0.8137], ["Sn", "4e", 0.25, 0.6328, 0.1658], ["Sn", "4f", 0.5358, 0.25, 0.5394]], "relaxed_in": "r²SCAN", "starting_structure": "a calculated one from the Materials Project"}, "ground_state": {"method": "r²SCAN", "program": "dft", "energy_above_hull_meV_per_atom": 0, "magnetic_order": "none"}, "notes_on_the_results": {"notes": ["Every transition is moved up by 0.21 eV, which makes the least direct gap 1.22 eV, as in HSE06. The band gap in HSE06 is 0.97 eV, and without phonons nothing is absorbed between the two.", "The transition across r²SCAN's least direct gap, at Γ, is forbidden or nearly so: its Kane energy 2|p|²/m is under 0.01 eV. The first transition at that point whose mean Kane energy is 1 eV or more lies 0.29 eV higher.", "Some polarisation reaches 1 per μm at 1.23 eV, and at 1.33 eV all of them do, a spread of 0.10 eV. By axis, it is first reached at 1.25 eV along a, 1.33 eV along b and 1.23 eV along c.", "Up to 8 eV, the mean ε₂, smoothed by 0.1 eV, has peaks of 12 at 1.8 eV and 17 at 2.8 eV.", "Light of 589 nm lies above the direct gap, so the index there is the real part of a complex one, which we haven't tested and which can change fast with the wavelength. The mean index rises by 0.2730 from 656 to 486 nm, for an Abbe number of 7.6, which doesn't count, since the crystal absorbs at or near those wavelengths.", "Sunlight (AM1.5G) offers 50.1 mA/cm² above the band gap of 0.97 eV, of which a film 500 nm thick on a mirror, with no reflection at its front, absorbs 38.2 by direct transitions. With only the radiative loss of a perfect absorber with that gap, a film's efficiency would be 23.6%.", "Spin–orbit coupling, which is left out, narrows the least direct gap by 0.10 eV, and may move the onsets by as much.", "The onsets share the error of HSE06's gap. In our tests on 27 semiconductors to which it gave under 1 eV, HSE06 missed the measured gap by 0.2 eV on average."]}, "run_times": {"this_property": ["HSE06 single point with band energies (16 atoms, 24 k-points, bands at 5 k-points): 24 s on 32 vCPUs (AMD EPYC).", "r²SCAN single point with independent-particle optics, 2 runs (16 atoms, 48 k-points): 49 s (1 k-point for the optics, 29 empty bands) and 18 min (106 empty bands, k·p interpolation between the k-points) on 4 vCPUs (AMD EPYC).", "Together these used 89 vCPU-minutes."]}}